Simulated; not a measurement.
{"formula": "IrSb3S6", "space_group": "P2_1/m", "property": "Bader charges", "method": {"name": "r²SCAN+rVV10, with Bader's analysis of the density", "program": "our DFT code", "known_error": "In our tests on over 100 crystals, our DFT code's and VASP's mean charges of an element differed by 0.01 e in the median, and by about 0.3 e at most, in perchlorates, where our DFT code's match a calculation with all the electrons."}, "notes": ["Sites are numbered by element in the order of the structure's list, and are given only where an element's atoms differ by 0.05 e or more.", "A Bader charge is not an oxidation state: in a salt it's usually smaller, and in an alloy it also counts how the atoms share the space.", "Our own script averages the atoms' charges, and gives any maximum of the density on a bond between two like atoms of a non-metal or metalloid to those atoms.", "The values leave out spin–orbit coupling.", "The remaining notes are on the crystal's structure and ground state.", "Without spin–orbit coupling, a narrow gap in r²SCAN+rVV10 of a compound of Sb, Te, Hg or Tl can be too wide as well as too narrow."], "structure": {"cell": {"a": 8.81, "b": 3.704, "c": 13.868, "beta": 92.99}, "sites": [["Ir", "2e", 0.1659, 0.25, 0.0427], ["Sb", "2e", 0.3196, 0.25, 0.5308], ["Sb", "2e", 0.4943, 0.25, 0.8523], ["Sb", "2e", 0.9654, 0.25, 0.2831], ["S", "2e", 0.3201, 0.25, 0.1878], ["S", "2e", 0.5873, 0.25, 0.5921], ["S", "2e", 0.6763, 0.25, 0.0049], ["S", "2e", 0.692, 0.25, 0.3196], ["S", "2e", 0.9578, 0.25, 0.6038], ["S", "2e", 0.9874, 0.25, 0.9098]], "relaxed_in": "r²SCAN+rVV10", "starting_structure": "a calculated one from the Alexandria database"}, "values": {"mean_charges_e": {"Ir": 0.58, "Sb": 1.24, "S": -0.71}, "charges_of_unlike_sites_e": {"Sb1": 1.29, "Sb2": 1.21, "Sb3": 1.21, "S1": -0.67, "S2": -0.81, "S3": -0.66, "S4": -0.87, "S5": -0.81, "S6": -0.47}, "mean_basin_volumes_Å3": {"Ir": 16.2, "Sb": 22.2, "S": 23.8}}, "ground_state": {"method": "r²SCAN+rVV10", "program": "our DFT code", "energy_above_hull_meV_per_atom": 60, "magnetic_order": "none"}, "run_times": {"this_property": ["Our DFT code, r²SCAN+rVV10 single point with Bader charges (20 atoms, 84 k-points): 19 s on 16 vCPUs (AMD EPYC)."]}}